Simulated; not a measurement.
{"film": "amorphous In–Ga–Zn oxide (In:Ga:Zn = 5:1:6)", "defect": "one H in an oxygen vacancy", "method": "Plane-wave PAW DFT in VASP 6.6.1, with the potentials In_d, Ga_d_GW, Zn, O and H, at 450 eV, in a periodic amorphous cell of about 72 metal atoms, made self-consistent at the one k-point (¼, ¼, ¼). Each run begins with a rough one in PBEsol, which in a charged cell gives a BRMIX warning, as it starts from neutral atoms. Every run is a single point at a structure that r²SCAN relaxed in our DFT code, in a cell that a learned potential had quenched. A defect's structure is a minimum from a search about one site. It needn't be the lowest there, nor its charge the stable one. The cell has one defect for about 100 O, and a uniform background cancels any charge. Its O are matched to the perfect film's by the least movement, which also names any vacant site, and a distance from the defect is from the nearest of that site and its H. r²SCAN and LAK are meta-GGAs, and HSE06 is a screened hybrid. A hyperfine coupling, as ESR or ENDOR sees it, is between the cell's one unpaired electron and a nucleus, with the atoms at rest, scalar relativity and no spin–orbit coupling. It has an isotropic (Fermi contact) part and a dipolar one, and its principal values include both. The core's polarisation is included for O, and left out for the metals. The nuclear g-factors are 5.586 for ¹H, −0.758 for ¹⁷O, 1.231 for ¹¹⁵In, 1.344 for ⁶⁹Ga and 0.350 for ⁶⁷Zn, from PySCF's table. An atom's spin is that within its own sphere, so the atoms' spins add up to less than one, and H's small sphere holds only about 37% of a neutral H atom's. The spread is the share of the atoms over which the spin lies, by the participation ratio of their spins' sizes. The pattern's standard deviation is that in field of all the ESR lines together, resolved splittings included, from the couplings of all the cell's In, Ga and H, taken as those isotopes, over all directions, at a g of 2 and in a much greater field. It isn't one line's width, and where one nucleus gives most of it, ESR may see separate lines. In, Ga and Zn count as bonded to O within 2.65, 2.35 and 2.5 Å, and to H within 2.45, 2.2 and 2.25, and H to O within 1.3.", "film's_making": "The film is modelled by 7 cubic, periodic and stoichiometric cells of 162 atoms, with no surface and no hydrogen of their own. A learned potential cooled each from a melt, at 10 K/ps from 1,900 to 700 K, at no pressure. 1 more of this film's cells was dropped for beginning to crystallise. r²SCAN relaxed the cells to zero pressure, though a cube keeps a shear stress of about 1 GPa, and aged them: it put a vacancy (neutral, and +2) or a proton at each O, or a hydride beside each metal atom, relaxed, undid that and relaxed again, and kept any form that was over 0.04 eV lower with no O–O or metal–metal bond. A wider search can still find lower ones. A sputtered or ALD film isn't made so, and its structure may differ.", "known_errors": "Such a form is almost never the stable one, and many sites have none. Of about 2,100, 99% lay over the mean of the two neighbouring charges in HSE06, and a neutral H atom by 1.7 to 3.2 eV. In eight small radicals in r²SCAN, each element's largest principal values were on average within 3% of those of PySCF with all electrons. In another, whose spin lies in a p orbital of O, r²SCAN's isotropic part there was 50% too large, and HSE06's 4%. At a Zn with spin in its d shell, the core's term that is left out can exceed the isotropic coupling. In six defects' cells in r²SCAN, four k-points moved the largest isotropic coupling by at most 3%, though in three the gap closed, so a larger cell, which wasn't tried, might not hold the electron so. LAK's and HSE06's values are at r²SCAN's structure, and would differ at their own. No second code has repeated a film.", "lab_check": "Against the largest principal values at ten nuclei, of interstitial Zn in ZnSe, H in CaF₂, muonium in MgO and the radicals ZnH, GaO and InO, HSE06's median miss was 5%, with eight within 30%, which passes our bars of 15% and three quarters. r²SCAN's was 5%, and LAK's 6%. But the only Ga and In among them, in GaO and InO, were 46 and 68% too small in HSE06, 30 and 44% in r²SCAN, and 10 and 12% in LAK. We found no measured coupling of a vacancy, or in a film.", "series": "Hyperfine couplings: single H atoms in oxygen vacancies in amorphous In–Ga–Zn oxide (In:Ga:Zn = 5:1:6)", "cell": {"name": "cell 3, site 79", "atoms_with_no_defect": "In30 Ga6 Zn36 O90", "side_Å": 12.78, "film's_density_g/cm³": 6.14}, "charge": "0", "hydrogen_is": "H on metal", "metals_about_the_vacant_site_in_the_perfect_film": "In2Zn2", "electrons": "one more than O²⁻, OH⁻, H⁻ and H₂ need", "spin's_spread": {"r²SCAN": 0.073, "LAK": 0.068, "HSE06": 0.063}, "atom_with_the_most_spin_in_its_sphere": {"r²SCAN": "In 8", "LAK": "In 8", "HSE06": "In 8"}, "nuclei,_which_are_any_H_and_the_atoms_with_the_most_spin_or_contact_density": [{"nucleus": "¹H of atom 161", "neighbours_(and_how_many_O_each_metal_has)": "Zn at 1.75 Å (3 O), Zn at 1.87 Å (4 O), In at 2.24 Å (3 O); nearest O at 2.48 and 2.60 Å", "spin_in_s,_p_and_d": {"r²SCAN": "0.082 0.002 0.000", "LAK": "0.076 0.002 0.000", "HSE06": "0.084 0.002 0.000"}, "isotropic_coupling_MHz": {"r²SCAN": 324, "LAK": 297, "HSE06": 322}, "principal_values_MHz": {"r²SCAN": [320, 322, 329], "LAK": [293, 296, 303], "HSE06": [317, 320, 328]}}, {"nucleus": "¹¹⁵In of atom 8", "neighbours": "O at 2.09, 2.12 and 2.13 Å; nearest metal Zn at 2.94 Å", "from_the_defect_Å": 2.29, "in_the_perfect_film": "O at 1.98, 2.02, 2.12 and 2.22 Å; nearest metal In at 3.15 Å", "moved_from_there_Å": 0.86, "spin_in_s,_p_and_d": {"r²SCAN": "0.057 0.054 0.004", "LAK": "0.065 0.066 0.001", "HSE06": "0.071 0.058 0.006"}, "isotropic_coupling_MHz": {"r²SCAN": 1744, "LAK": 1885, "HSE06": 1974}, "principal_values_MHz": {"r²SCAN": [1683, 1689, 1859], "LAK": [1816, 1821, 2019], "HSE06": [1904, 1911, 2106]}}, {"nucleus": "¹¹⁵In of atom 14", "neighbours": "O at 2.05, 2.08 and 2.10 Å; H at 2.24 Å; nearest metal In at 2.97 Å", "from_the_defect_Å": 2.11, "in_the_perfect_film": "O at 2.07, 2.09, 2.11, 2.12 and 2.19 Å; nearest metal Zn at 3.06 Å", "moved_from_there_Å": 0.23, "spin_in_s,_p_and_d": {"r²SCAN": "0.037 0.051 0.007", "LAK": "0.041 0.062 0.005", "HSE06": "0.046 0.055 0.008"}, "isotropic_coupling_MHz": {"r²SCAN": 1110, "LAK": 1186, "HSE06": 1245}, "principal_values_MHz": {"r²SCAN": [1051, 1055, 1224], "LAK": [1117, 1123, 1317], "HSE06": [1178, 1183, 1373]}}, {"nucleus": "¹⁷O of atom 145", "neighbours_(and_how_many_O_each_metal_has)": "Zn at 2.00 Å (5 O), Zn at 2.00 Å (4 O), Zn at 2.07 Å (4 O), In at 2.12 Å (3 O)", "from_the_defect_Å": 4.07, "in_the_perfect_film": "Zn at 1.96 Å (4 O), In at 2.02 Å (4 O), In at 2.12 Å (5 O)", "moved_from_there_Å": 2.1, "spin_in_s,_p_and_d": {"r²SCAN": "0.002 0.070 0.000", "LAK": "0.003 0.072 0.000", "HSE06": "0.003 0.068 0.000"}, "isotropic_coupling_MHz": {"r²SCAN": -18.5, "HSE06": -17.8}, "principal_values_MHz": {"r²SCAN": [-5.1, -5.2, -45.1], "LAK": [-9.1, -9.3, -47.7], "HSE06": [-4.6, -4.6, -44.3]}}, {"nucleus": "¹⁷O of atom 158", "neighbours_(and_how_many_O_each_metal_has)": "Zn at 1.95 Å (3 O), Zn at 2.15 Å (4 O), In at 2.18 Å (6 O), Zn at 2.20 Å (4 O)", "from_the_defect_Å": 2.6, "in_the_perfect_film": "Zn at 1.97 Å (4 O), Zn at 2.06 Å (5 O), In at 2.09 Å (6 O)", "moved_from_there_Å": 0.22, "spin_in_s,_p_and_d": {"r²SCAN": "0.003 0.074 0.000", "LAK": "0.003 0.067 0.000", "HSE06": "0.003 0.067 0.000"}, "isotropic_coupling_MHz": {"r²SCAN": -27.5, "LAK": -28.8, "HSE06": -23.7}, "principal_values_MHz": {"r²SCAN": [-13.5, -13.7, -55.3], "LAK": [-17.1, -17.2, -52.1], "HSE06": [-10.9, -11.0, -49.2]}}, {"nucleus": "⁶⁷Zn of atom 39", "neighbours": "O at 1.86, 1.95 and 1.98 Å; H at 1.75 Å; nearest metal Zn at 2.60 Å", "from_the_defect_Å": 1.75, "in_the_perfect_film": "O at 1.87, 1.97, 1.99 and 2.03 Å; nearest metal Zn at 2.66 Å", "moved_from_there_Å": 0.04, "spin_in_s,_p_and_d": {"r²SCAN": "0.001 0.019 0.025", "LAK": "0.002 0.019 0.022", "HSE06": "0.002 0.020 0.020"}, "isotropic_coupling_MHz": {"r²SCAN": 1.9, "LAK": 4.6, "HSE06": 5.6}, "principal_values_MHz": {"r²SCAN": [-1.9, -6.5, 14.1], "LAK": [0.6, -3.3, 16.3], "HSE06": [1.2, -1.7, 17.5]}}, {"nucleus": "⁶⁷Zn of atom 65", "neighbours": "O at 1.92, 2.00, 2.08 and 2.20 Å; H at 1.87 Å; nearest metal Zn at 2.60 Å", "from_the_defect_Å": 1.87, "in_the_perfect_film": "O at 1.94, 1.99, 2.00 and 2.07 Å; nearest metal Zn at 2.66 Å", "moved_from_there_Å": 0.23, "spin_in_s,_p_and_d": {"r²SCAN": "0.005 0.009 0.021", "LAK": "0.005 0.009 0.019", "HSE06": "0.005 0.010 0.016"}, "isotropic_coupling_MHz": {"r²SCAN": 21.0, "LAK": 22.3, "HSE06": 22.6}, "principal_values_MHz": {"r²SCAN": [14.6, 20.5, 27.9], "LAK": [16.4, 21.4, 29.1], "HSE06": [17.2, 21.1, 29.4]}}], "ESR_pattern's_standard_deviation_mT": {"whole": {"r²SCAN": 212.5, "LAK": 229.0, "HSE06": 239.9}, "without_the_nucleus_that_adds_most": {"r²SCAN": 114.4, "LAK": 122.2, "HSE06": 128.2}}, "run_times": ["r²SCAN single point with spin, and hyperfine couplings, in VASP (162 atoms): 2,268 s on 16 vCPUs (AMD EPYC).", "LAK single point with spin, and hyperfine couplings, in VASP (162 atoms): 1,527 s on 16 vCPUs (Intel Xeon).", "HSE06 single point with spin, and hyperfine couplings, in VASP (162 atoms): 3,029 s on 32 vCPUs (Intel Xeon)."]}